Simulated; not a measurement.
{"formula": "VWPt2", "space_group": "Cmmm", "property": "electric field gradients and quadrupole couplings", "method": {"name": "r²SCAN", "program": "dft", "known_error": "These runs use the DFT code's usual PAW data, as the ground state did."}, "notes": ["The gradients are for atoms at rest. Vzz is the tensor's principal value of largest size. A coupling is the size of eQVzz/h, for the isotope's tabulated quadrupole moment Q (Stone, IAEA, INDC(NDS)-0833, 2021).", "Spin–orbit coupling is left out, which can move the gradients at and beside W and Pt. In our tests it moved some heavy elements' by next to nothing, and Bi's in Bi₂Se₃ by over half.", "We haven't compared a gradient at W and Pt with measurement, so the known error doesn't cover it.", "The gradients are those of the magnetic state, whose order, uneven filling of the orbitals or slight distortion can give a site a gradient or an asymmetry that the structure's symmetry forbids. Where it makes a site's atoms differ, the largest is given. An NQR line leaves out the hyperfine field of that order, which would split it.", "The remaining notes are on the crystal's structure and ground state.", "r²SCAN can give a metal moments that are too large, or that the real one lacks, and can choose the wrong order."], "caution": "Some of these results are doubtful; see the notes after them.", "values": {"sites": {"V": {"Vzz_1e21_V_per_m2": -0.38, "asymmetry": 0.12, "isotope": "51V", "quadrupole_coupling_size_MHz": 0.475, "highest_NQR_line_MHz": 0.102}, "W": {"Vzz_1e21_V_per_m2": -7.74, "asymmetry": 0.06}, "Pt": {"Vzz_1e21_V_per_m2": -13.2, "asymmetry": 0.06, "Vzz_axis": "at 77° to its shortest bond (to Pt)"}}}, "structure": {"cell": {"a": 5.408, "b": 8.074, "c": 2.711}, "sites": [["V", "2a", 0, 0, 0], ["W", "2b", 0.5, 0, 0], ["Pt", "4f", 0.25, 0.25, 0.5]], "relaxed_in": "r²SCAN", "starting_structure": "a calculated one from the Alexandria database"}, "ground_state": {"method": "r²SCAN", "program": "dft", "energy_above_hull_meV_per_atom": 50, "magnetic_order": "antiferromagnetic"}, "notes_on_the_results": {"notes": ["Among the atoms of Pt, Vzz lies along 2 different directions.", "By Löwdin's projections in the DFT code, Pt's d orbitals hold 8.83 electrons, and dxy + dx²−y² − (dxz + dyz)/2 − dz² is +0.02, with z along the axis of Vzz. These counts move charge from anions to cations, so they compare only between sites with like neighbours, and to about 0.03 electron. A positive imbalance makes Vzz more positive, but uneven p orbitals, which aren't counted, often outweigh it.", "The gradient at Pt is what is left of large parts that cancel.", "At V and W, a coarser mesh of k-points may change the gradient by up to a quarter, or by 0.04 × 10²¹ V/m² where it is small."]}, "run_times": {"this_property": ["r²SCAN single point with electric field gradients (8 atoms, 15×15×15 k-mesh, spin-polarised): 1.7 min on 16 vCPUs (Intel Xeon).", "r²SCAN single point with electric field gradients on a coarser k-mesh as a check (8 atoms, 1,536 k-points, spin-polarised): 77 s on 16 vCPUs (Intel Xeon).", "r²SCAN single point (8 atoms, 9×9×9 k-mesh, spin-polarised): 24 s on 16 vCPUs (AMD EPYC).", "Together these used 54 vCPU-minutes."]}}